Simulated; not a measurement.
{"formula": "LaVO4", "space_group": "P2_1/c", "property": "relaxed structure and ground state", "method": {"name": "r²SCAN0", "program": "dft", "in_general": "The crystal is relaxed with density functional theory in a plane-wave PAW code, using r²SCAN0, a hybrid of r²SCAN with a quarter of exact exchange, with spin. DFT starts from a learned potential's guess (PET-MAD or PET-OMat) where that lies near the starting structure, and from the starting structure too where the guess goes far. A few collinear magnetic orders are tried wherever a moment survives, and the relaxation keeps the starting symmetry unless such an order lowers it. All this is at 0 K, for perfectly ordered crystals, without zero-point energy, spin–orbit coupling, a Hubbard U or long-range dispersion forces. Here r²SCAN relaxes each crystal first and searches its magnetic orders. r²SCAN0 then relaxes it again on a coarser k-mesh, and its energy is corrected to the usual mesh by the change that r²SCAN shows between the two. In HSE06, where we tested it, that leaves an error of about 2 meV per atom in an insulator, and up to 20 in a metal. Where both functionals give a crystal no moments and a gap of over 0.15 eV, and r²SCAN shows that the coarser mesh displaces its structure, that is corrected in the same way."}, "values": {"volume_Å3_per_atom": 13.74, "density_g_per_cm3": 5.11, "band_gap_eV": 6.4, "least_direct_gap_eV": 6.5, "magnetic_order": "none"}, "structure": {"cell": {"a": 6.695, "b": 7.253, "c": 8.367, "beta": 125.76}, "sites": [["La", "4e", 0.1762, 0.1563, 0.2786], ["V", "4e", 0.3136, 0.6647, 0.1988], ["O", "4e", 0.1125, 0.6574, 0.6146], ["O", "4e", 0.1822, 0.0011, 0.7532], ["O", "4e", 0.3422, 0.6056, 0.0193], ["O", "4e", 0.3932, 0.2194, 0.1191]], "relaxed_in": "r²SCAN0", "starting_structure": "a measured one from the Crystallography Open Database", "before_relaxation": {"space_group": "P2_1/c", "cell": {"a": 6.725, "b": 7.283, "c": 8.399, "beta": 125.8}, "sites": [["La", "4e", 0.1726, 0.1572, 0.2762], ["V", "4e", 0.3143, 0.6648, 0.1992], ["O", "4e", 0.1102, 0.6564, 0.6143], ["O", "4e", 0.1829, 0.0021, 0.7554], ["O", "4e", 0.3413, 0.605, 0.0171], ["O", "4e", 0.3902, 0.2205, 0.1179]]}}, "measured": ["Measured at an unlisted temperature: a = 6.725 Å, b = 7.283 Å, c = 8.399 Å and β = 125.80° (Journal of Applied Crystallography, 2010; COD 2300278). The relaxed volume is 1.2% smaller. In the measured cell, the relaxed fractional coordinates put every atom within 0.03 Å of its measured place."], "notes_on_the_results": {"notes": ["Relaxed LaVO₄: space group P2_1/c, 24 atoms in the primitive cell, 13.74 Å³ per atom, 5.11 g/cm³", "Neighbours: La has 9 O at 2.49 to 2.89 Å [1 more O at 3.34 Å]. V has 4 O (2 at 1.68, 1 at 1.69 and 1 at 1.70 Å) [VO₄ tetrahedron, angles 101 to 116°]. O1 has 1 V at 1.69 Å and 3 La (1 at 2.56, 1 at 2.67 and 1 at 2.89 Å). O2 has 1 V at 1.70 Å and 2 La at 2.50 and 2.53 Å. O3 has 1 V at 1.68 Å and 2 La at 2.51 and 2.65 Å. O4 has 1 V at 1.68 Å and 2 La at 2.49 and 2.52 Å. The shortest La–V distance is 3.31 Å.", "Formation energy: −3.339 eV per atom, from double hcp La (space group P6_3/mmc), bcc V (space group Im-3m) and O₂ molecules.", "Magnetism: no moments.", "r²SCAN had relaxed the crystal to 13.93 Å³ per atom.", "Band gap (r²SCAN0): 6.40 eV, indirect, from the zone-boundary point k = (0.5, 0, 0) to a point near k = (0.39, 0.38, 0.07). The least direct gap is 6.50 eV, at a point near k = (0.38, 0.16, 0.13). On this structure r²SCAN's gap is 4.10 eV, and its least direct gap is 4.19 eV. Here k is in the reciprocal axes of the conventional cell."]}, "run_times": {"this_calculation": ["The learned potential PET-OMat, first guess at the structure, which DFT may not use (24 atoms): 13 s on 4 vCPUs (AMD EPYC).", "r²SCAN single point, 3 runs (24 atoms): from 12 s (36 k-points, spin-polarised) to 17 s (126 k-points) on 16 vCPUs (AMD EPYC), summing to 41 s.", "r²SCAN single point (24 atoms, 12 k-points): 7 s on 4 vCPUs (AMD EPYC).", "r²SCAN relaxation (24 atoms, 36 k-points, 6 steps): 10 s on 16 vCPUs (AMD EPYC).", "r²SCAN0 relaxation (24 atoms, 12 k-points, 5 steps): 48 s on 16 vCPUs (AMD EPYC).", "r²SCAN single point with band energies, 3 runs (24 atoms, 36 k-points): from 7 s (bands at 15 k-points) to 10 s (bands at 45 k-points) on 16 vCPUs (AMD EPYC), summing to 26 s.", "r²SCAN0 single point with band energies (24 atoms, 20 k-points, bands at 4 k-points): 29 s on 16 vCPUs (AMD EPYC).", "Together these used 42 vCPU-minutes."]}}